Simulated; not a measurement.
{"formula": "SrLaInO4", "space_group": "Pca2_1", "property": "point defect", "of": {"defect": "Y on Sr's site"}, "method": {"name": "HSE06 supercell at one k-point, with the atoms held where r²SCAN left them after a search in PBEsol, and corrected for its size", "program": "VASP 6.6.1, with our DFT code for the band gap and the permittivities, and pydefect 0.10.1 for the correction"}, "notes": ["Charges from +1 to −1 were calculated, in a supercell of 112 atoms whose images lie 11.9 Å apart. There, at one mean-value k-point, away from Γ, VASP relaxed eleven defect structures with PBEsol, and then, with r²SCAN, the best at each charge that the defect held. A relaxation stops, often at its first step in the second functional, once it is predicted to gain under 4 meV more in the first or 8 meV in the second, and that gain is counted. One that runs out of steps may have up to 50 meV left. The size correction (after Kumagai and Oba) uses a static permittivity of 17.6 to 17.9 by axis.", "This Y has its usual valence at a charge of +1, so at −1 the last electrons may be trapped on the host's atoms beside it. Only the nearest neighbours are listed, so longer bonds may be left out.", "The remaining notes are on the crystal's structure and ground state.", "The gap in r²SCAN is typically 20 to 30% too narrow, by our tests."], "caution": "Some of these results are doubtful; see the notes after them.", "values": {"host_band_gap_eV": 4.31, "stable_charges": [1, -1], "transition_levels": [{"charges": "+1/-1", "above_valence_band_eV": 4.12, "below_conduction_band_eV": 0.19}]}, "structure": {"cell": {"a": 12.557, "b": 5.945, "c": 5.86}, "sites": [["Sr", "4a", 0.1477, 0.2067, 0], ["La", "4a", 0.146, 0.6932, 0.4808], ["In", "4a", 0.0005, 0.2461, 0.4895], ["O", "4a", 0.0281, 0.46, 0.7804], ["O", "4a", 0.0324, 0.9511, 0.69], ["O", "4a", 0.1696, 0.3008, 0.4138], ["O", "4a", 0.1744, 0.7756, 0.0823]], "relaxed_in": "r²SCAN", "starting_structure": "a calculated one from the Materials Project"}, "ground_state": {"method": "r²SCAN", "program": "our DFT code", "energy_above_hull_meV_per_atom": 35, "magnetic_order": "none"}, "notes_on_the_results": {"notes": ["VASP then ran HSE06 on three of the defect's structures and on the perfect cell, with the atoms held. Those are the states that were stable in r²SCAN or might become so, and the hybrid hasn't tested any other charge. The valence-band top is the perfect cell's highest level, moved by r²SCAN's step from its k-point to the true top, and the gap of 4.3 eV is HSE06's by our DFT code.", "As the Fermi level rises through the gap, the defect's charge goes from +1 to −1. (+1/−1) lies 4.12 eV above the valence-band top and 0.19 eV below the conduction-band bottom. It takes more than one electron at once (negative U), and there the charge 0 lies 0.17 eV higher by a hydrogen-like estimate.", "Counting from the valence-band top, the study from r²SCAN's energies, in the same gap, has (+1/−1) at 4.10 eV.", "At a charge of +1, it has 6 O at 2.23 to 2.57 Å, where Sr had 6 O at 2.41 to 2.78 Å. At a charge of −1, it has 6 O at 2.21 to 2.46 Å, where Sr had 6 O at 2.41 to 2.78 Å, and one O atom has moved 1.3 Å off its site.", "At a charge of −1 the extra electrons spread widely from each of the search's usual starting structures that settled in PBEsol, whose conduction band lies too low. So four distorted starting structures were relaxed again at a k-point where that band lies 0.65 eV higher. The lowest structure that kept those electrons localised was relaxed in r²SCAN at the usual k-point, and kept them there too.", "HSE06 often makes so wide a gap too narrow, by a few tenths of an eV or, in the widest, by over 2 eV, so levels may lie further from one edge or both than is given, and one just inside the true gap may be missed."], "on_the_method": {"known_error": "Twenty donors' levels were 0.13 eV from measured ones on average, but the eight deeper than 0.1 eV were 0.3 off and the worst 1.2."}}, "run_times": {"this_property": ["Our DFT code, r²SCAN single point (28 atoms, 24 k-points): 27 s on 4 vCPUs (Intel Xeon 6975P-C).", "Our DFT code, HSE06 single point with band energies (28 atoms, 18 k-points, bands at 1 k-point): 2.5 min on 16 vCPUs (AMD EPYC).", "Our DFT code, r²SCAN single point with band energies (28 atoms, 75 k-points, bands at 4 k-points): 16 s on 4 vCPUs (AMD EPYC 9R05).", "Our DFT code, r²SCAN DFPT Γ-point phonons, permittivity and Born charges with their ground state (28 atoms, 24 k-points, further k-points of its own for the field's response): 7.1 min on 4 vCPUs (Intel Xeon 6975P-C).", "pydefect, finite-size charge corrections, 20 runs: 2 to 7 s each on 4 vCPUs, summing to 57 s.", "Its runs, timed or not, include those on the perfect crystal, and the semilocal search for the defect's structures."]}}